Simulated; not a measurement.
{"formula": "AuAsOSe", "space_group": "P2_1", "property": "effective masses", "method": {"name": "r²SCAN without spin–orbit coupling or phonons, as the bare bands' conductivity masses, averaged over each edge's carriers at 300 K", "program": "The DFT code and BoltzTraP2 26.3.1", "known_error": "In our tests against HSE06 with spin–orbit coupling, r²SCAN's mean masses were 8% off for the electrons of 12 semiconductors and 13% off for the holes of nine, which were mostly too light."}, "notes": ["A carrier's mass is the harmonic mean over directions.", "The distance to the next band is the least at one k-point, among the states within 0.1 eV of the edge.", "Spin–orbit coupling on its heavy atoms can change the masses markedly.", "Values are capped at 50 mₑ. A heavier mass is only rough, and the interpolation's noise can make it far too light.", "Coordinates of k are in the reciprocal axes of the conventional cell.", "The remaining notes are on the crystal's structure and ground state.", "In our tests on compounds of Rh, Ir, Pd, Pt or Au with oxygen or a halogen, the gap in r²SCAN was typically 30 to 50% narrower than HSE06's, which may itself be too wide.", "With spin–orbit coupling a gap in r²SCAN is usually too narrow, so it needn't be nearer the real one than the gap without."], "caution": "The crystal's structure or ground state is in some doubt; see the notes after the results.", "values": {"electron_mass_mₑ": 1.0, "electron_masses_by_direction_mₑ": {"at 4° from a": 0.58, "along b": 0.94, "at 4° from the normal to the ab plane": 6.0}, "electron_density_of_states_mass_mₑ": 3.7, "effective_density_of_conduction_states_at_300_K_per_cm3": 1.8e+20, "conduction_bottom_at": "near k = (0.37, 0.37, 0.06)", "distance_to_the_next_conduction_band_eV": 0.0, "hole_mass_mₑ": 1.8, "hole_masses_by_direction_mₑ": {"along a": 0.77, "along b": 2.9, "normal to the ab plane": "over 50"}, "hole_density_of_states_mass_mₑ": 2.9, "effective_density_of_valence_states_at_300_K_per_cm3": 1.3e+20, "valence_top_at": "zone-boundary point k = (0, 0, 0.5)", "distance_to_the_next_valence_band_eV": 0.4}, "structure": {"cell": {"a": 6.915, "b": 4.604, "c": 11.895, "beta": 98.19}, "sites": [["Au", "2a", 0.0568, 0, 0.1997], ["Au", "2a", 0.3457, 0.2112, 1], ["As", "2a", 0.1405, 0.6013, 0.4674], ["As", "2a", 0.4445, 0.3976, 0.6808], ["O", "2a", 0.0848, 0.2271, 0.4888], ["O", "2a", 0.2931, 0.6658, 0.601], ["Se", "2a", 0.2175, 0.1788, 0.7996], ["Se", "2a", 0.3591, 0.265, 0.2042]], "relaxed_in": "r²SCAN", "starting_structure": "a calculated one from the Open Quantum Materials Database"}, "ground_state": {"method": "r²SCAN", "program": "dft", "energy_above_hull_meV_per_atom": 90, "magnetic_order": "none"}, "notes_on_the_results": {"notes": ["Holes, whose edge lies at the zone-boundary point k = (0, 0, 0.5): 0.77 mₑ along a, 2.90 along b and 450 normal to the ab plane, with a harmonic mean of 1.82. Their density-of-states mass, with all bands and valleys, is 2.93 mₑ. At the edge's own wavevector, the next band lies 0.57 eV lower. Among the states within 0.1 eV of the edge, that vertical distance falls to about 0.40 eV.", "The remaining notes are on the crystal's structure and ground state.", "The crystal's relaxation moved far from the starting structure."]}, "run_times": {"this_property": ["r²SCAN single point with band energies, 6 runs (16 atoms, 30 k-points): from 16 s (bands at 48 k-points) to 52 s (bands at 320 k-points) on 16 vCPUs (AMD EPYC), summing to 4.0 min.", "r²SCAN single point with band energies (16 atoms, 30 k-points, bands at 1 k-point): 24 s on 4 vCPUs (Intel Xeon).", "BoltzTraP2, band interpolation and Boltzmann transport (16 atoms, 4 bands, 835 irreducible k-points): 21 s on 4 vCPUs (Intel Xeon).", "Together these used 68 vCPU-minutes."]}}